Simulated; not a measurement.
{"formula": "Cs2UNp2S6", "space_group": "C2/m", "property": "Mössbauer parameters", "of": {"nucleus": "237Np"}, "method": {"name": "r²SCAN+rVV10", "program": "dft", "known_error": "In our tests its isomer shifts missed 6 measured ones by 6 mm/s on average, of a range of 92."}, "notes": ["The parameters are for atoms at rest. They are calculated with harder PAW data than usual. Velocities are for the γ ray of 59.54 keV. The coupling is eQVzz, for the ground level's tabulated quadrupole moment Q of +3886 mb (Stone, IAEA, INDC(NDS)-0833, 2021).", "The isomer shift is against NpAl₂, from the density at the nucleus by a straight line that is fitted to the measured shifts of 6 sites. So few sites, of which only one is in a metal, make the known error itself unsure. The one of Np(VI) was missed by 16 mm/s when it was left out of the fit. We haven't compared this nucleus's calculated couplings with measured ones.", "Spin–orbit coupling is left out, which can move the gradients at and beside U and Np. In our tests it moved some heavy elements' by next to nothing, and Bi's in Bi₂Se₃ by over half.", "The gradients are those of the magnetic state, whose order, uneven filling of the orbitals or slight distortion can give a site a gradient or an asymmetry that the structure's symmetry forbids.", "The remaining notes are on the crystal's structure and ground state.", "A partly filled 5f shell has several states in r²SCAN, and a calculation can end in one that is up to 0.1 eV per atom above the lowest, with another gap and another ranking of the magnetic orders.", "The ground state's moments on uranium and neptunium are the spins alone, without the orbital moments that spin–orbit coupling brings. The real moments on uranium and neptunium, and their order, may be quite different, or they may vanish.", "r²SCAN puts the filled 5f levels of uranium and neptunium too high and the empty ones too low, so the real gap may be much wider than r²SCAN's.", "r²SCAN+rVV10 can choose the wrong magnetic order, or give one to a crystal that really has none."], "caution": "The crystal's structure or ground state is in some doubt; see the notes after the results.", "values": {"sites": {"Np": {"isomer_shift_mm_per_s": 19, "quadrupole_coupling_mm_per_s": null}}}, "structure": {"cell": {"a": 7.111, "b": 12.307, "c": 8.484, "beta": 106.33}, "sites": [["Cs", "4g", 0, 0.1683, 0], ["U", "2c", 0, 0, 0.5], ["Np", "4h", 0, 0.3337, 0.5], ["S", "4i", 0.2635, 0, 0.3209], ["S", "8j", 0.223, 0.1642, 0.6795]], "relaxed_in": "r²SCAN+rVV10", "starting_structure": "a calculated one from the Alexandria database"}, "ground_state": {"method": "r²SCAN+rVV10", "program": "dft", "energy_above_hull_meV_per_atom": 2, "magnetic_order": "ferromagnetic", "kind_of_order_is_decided_in_this_method": false}, "notes_on_the_results": {"notes": ["At Np the calculation gives a quadrupole coupling eQVzz of +38.77 mm/s, from Vzz = +19.8 at 60° to its shortest bond (to S) and η = 0.06, with Vzz in 10²¹ V/m².", "No quadrupole coupling is given as a value, since the f shell may be partly filled, and this calculation can't be relied on for which of its orbitals are filled.", "No hyperfine field is given, since at Np it usually comes mostly from the 5f electrons' orbital moment, which needs spin–orbit coupling.", "The remaining notes are on the crystal's structure and ground state.", "The magnetic order is undecided, since an order that lay near or below parallel spins in rougher runs has no final run on this structure.", "A distortion to a lower symmetry strains the crystal by up to 0.2% and shifts atoms by up to 0.01 Å, which is averaged out in the structure that is given."]}, "run_times": {"this_property": ["r²SCAN+rVV10 single point with electric field gradients, with its SCF unconverged, 2 runs (22 atoms, 64 k-points, spin-polarised, 800 eV cutoff): 27 to 51 min each on 32 vCPUs (Intel Xeon).", "r²SCAN+rVV10 single point with electric field gradients (22 atoms, 64 k-points, spin-polarised, 800 eV cutoff): 73 min on 32 vCPUs (Intel Xeon).", "Together these used 81 vCPU-hours."]}}